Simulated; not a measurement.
{"formula": "Ca5Bi3F", "space_group": "I4/mcm", "property": "point defect", "of": {"defect": "Ni on Ca's site", "site": ["Ca", "16l", 0.1466, 0.6466, 0.1421]}, "method": {"name": "r²SCAN+rVV10 supercell at one k-point, searched from several starting structures in PBEsol, corrected for its size, and set against HSE06's band edges", "program": "VASP 6.6.1, with our DFT code for the band edges and the permittivity, and pydefect 0.10.1 for the correction", "known_error": "Twenty-nine levels of Ti to Cu, nearly all in tetrahedral semiconductors, were 0.2 eV from measured ones on average, but both in gaps of over 3.5 eV were 0.8 too high; formation energies were 0.5 eV off for Schottky and Frenkel pairs, nearly all in halides, and a like calculation of neutral oxygen vacancies was 0.8 eV off."}, "notes": ["Charges from +2 to −2 were calculated, in a supercell of 72 atoms whose images lie 12.2 Å apart. There, at one mean-value k-point, away from Γ, VASP relaxed 24 defect structures with PBEsol, and then, with r²SCAN+rVV10, the best at each charge that the defect held. A relaxation stops, often at its first step in the second functional, once it is predicted to gain under 4 meV more in the first or 8 meV in the second, and that gain is counted. One that runs out of steps may have up to 50 meV left. The size correction (after Kumagai and Oba) uses a static permittivity of 18 to 25 by axis, from our DFT code's perturbation theory with r²SCAN. That functional gives this crystal a direct gap of only 0.48 eV, so the permittivity is a rough one, from a coarse k-mesh that avoids the points of high symmetry. Of two sites it is on the one that is lowest at a charge of 0, by 0.88 eV in PBEsol. Its other charges were started only there, and on another site its levels may differ.", "An electron that might trap itself beside it wasn't sought. Only the nearest neighbours are listed, so longer bonds may be left out.", "The remaining notes are on the crystal's structure and ground state.", "Without spin–orbit coupling, the gap in r²SCAN+rVV10 of a compound of Pb, Bi or Po can be far wider than the real one, as it is in PbTe and Bi₂Te₃.", "With spin–orbit coupling a gap in r²SCAN+rVV10 is usually too narrow, so it needn't be nearer the real one than the gap without."], "caution": "Some of these results are doubtful; see the notes after them.", "structure": {"cell": {"a": 8.601, "c": 13.937}, "sites": [["Ca", "4c", 0, 0, 0], ["Ca", "16l", 0.1466, 0.6466, 0.1421], ["Bi", "4a", 0, 0, 0.25], ["Bi", "8h", 0.3429, 0.8429, 0], ["F", "4b", 0, 0.5, 0.25]], "relaxed_in": "r²SCAN+rVV10", "starting_structure": "a guess, made by putting other elements into another crystal's structure, and relaxing or resizing it with learned potentials"}, "values": {"stable_charges": null, "transition_levels": null, "formation_energy_with_fermi_level_at_valence_band_top_eV": null, "formation_energy_with_fermi_level_in_mid_gap_eV": null}, "ground_state": {"method": "r²SCAN+rVV10", "program": "our DFT code", "energy_above_hull_meV_per_atom": 0, "magnetic_order": "none"}, "notes_on_the_results": {"notes": ["The band edges are HSE06's, by our DFT code, 0.4 eV apart. Aligned by the mean electrostatic potential, HSE06's valence-band top lies 0.10 eV below r²SCAN+rVV10's, and its conduction-band bottom 0.09 eV below r²SCAN+rVV10's, whose gap is 0.41 eV with the supercell's settings. Spin–orbit coupling is left out, and may narrow that gap by up to about 1 eV. Unless it is said below, a deep level stays put while those edges move, so its depth changes by that edge's shift.", "The defect's levels aren't settled, since at a charge of +2 a run didn't finish or didn't settle.", "The study goes on without counting those runs of the defect, so none of the numbers below is settled. As the Fermi level rises through the gap, the defect's charge goes from 0 to −1. (0/−1) isn't settled: at a charge of 0, a further hole may well be held like the one before it, but this method can't show by how much. It isn't known whether the defect can turn positive.", "At a charge of −1, with one unpaired electron and 74% of the atoms' spin on one Ni, it has 3 Bi at 2.57 to 2.60 Å and 1 Ca at 2.61 Å, where Ca had 1 F at 2.33 Å and 3 Bi at 3.10 to 3.28 Å (of which 1 F is now 3.67 Å away), and lies 1.6 Å off the site.", "Formation energy, not settled: 1.42 eV with the Fermi level in mid-gap (1.63 eV or less at the valence-band top and 1.21 eV at the conduction-band bottom), under the conditions of growth that favour the defect most, with chemical potentials, counted from the elements at 0 K, of 0.00 eV for Ni and −1.57 eV for Ca, in equilibrium with elemental Ni, solid Ca₅Bi₄ from our own calculations and solid Ca₂BiF₂ from Alexandria.", "At a charge of +2 at least one starting structure didn't settle, or rearranged the whole cell, and is left out. Where Ni has a partly filled d or f shell, its levels are less sure, since r²SCAN misplaces such a shell.", "These further numbers aren't settled. By r²SCAN+rVV10's own states, at +2, 0, −1 and −2, (0/−1) lies 0.04 eV inside the valence band."]}, "run_times": {"this_property": ["Our DFT code, r²SCAN single point, 2 runs (18 atoms): 12 s (16 k-points) and 19 s (75 k-points) on 4 vCPUs (AMD EPYC).", "Our DFT code, r²SCAN single point with band energies (18 atoms, 75 k-points, bands at 49 k-points): 19 s on 16 vCPUs (AMD EPYC).", "Our DFT code, r²SCAN single point with band energies (18 atoms, 75 k-points, bands at 3 k-points): 18 s on 4 vCPUs (AMD EPYC).", "Our DFT code, HSE06 single point with band energies (18 atoms, 32 k-points, bands at 1 k-point): 2.6 min on 16 vCPUs (AMD EPYC).", "Our DFT code, r²SCAN single point with band energies (18 atoms, 75 k-points, bands at 4 k-points): 16 s on 4 vCPUs (AMD EPYC).", "Our DFT code, r²SCAN DFPT permittivity and Born charges with their ground state (18 atoms, 16 k-points): 2.9 min on 16 vCPUs (AMD EPYC).", "Our DFT code, r²SCAN DFPT Γ-point phonons with their ground state (18 atoms, 16 k-points): 18 min on 16 vCPUs (AMD EPYC).", "pydefect, finite-size charge corrections, 21 runs: 2 to 3 s each on 4 vCPUs, summing to 46 s.", "Its runs, timed or not, include those on the perfect crystal, and any on an element, but not those behind its hull of competing phases."]}}